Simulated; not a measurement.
{"formula": "TaCr2", "space_group": "Fd-3m", "property": "surface energy and work function", "of": {"face": "(1 1 1)", "terminations": ["3 Cr, with Ta at 1.49 Å beneath it as cut", "Ta, with Cr at 0.50 Å beneath it as cut"]}, "method": {"name": "r²SCAN on a slab", "program": "dft", "known_error": "In our r²SCAN tests, work functions were 0.2 eV too low on average and up to 0.7 (37 faces of 16 crystals), and five elements' mean surface energies within 21% of measurement; compounds' are untested."}, "notes": ["The slab has no spin, so any moment that Cr would take up at the face is left out.", "The surface stress is rough: in our test on one face of a metal, it went from 0.8 to 1.9 N/m with the mesh and the thickness.", "The cut breaks 43.7 Ta–Cr (2.86 Å), 14.6 Cr–Cr (2.44 Å) and 4.9 Ta–Ta (2.98 Å) bonds per nm², for the two new faces together.", "The slab's two sides differ, so its energy and stress are their means, and any pair of numbers is in the order of the terminations.", "The slab is bare and stoichiometric. A learned potential (PET-OMat) chose its cut and starting positions, from which r²SCAN relaxed it, with its middle held. A reconstruction may have been missed, and no other thickness was tried.", "The values leave out spin–orbit coupling.", "The remaining notes are on the crystal's structure and ground state.", "r²SCAN puts the magnetic metals Cr, Fe and Co too low in energy beside many of their compounds, so one that has been made can seem unstable, most of all where that element is among its competing phases."], "values": {"mean_surface_energy_J_per_m2": 3.71, "work_function_eV": [5.06, 4.22], "mean_tensile_surface_stress_averaged_over_directions_N_per_m": 3.2, "outer_atoms_move_out_from_slab_middle_A": [{"Cr": -0.08}, {"Ta": -0.19}]}, "structure": {"origin_choice": 2, "cell": {"a": 6.893}, "sites": [["Ta", "8a", 0.125, 0.125, 0.125], ["Cr", "16d", 0.5, 0.5, 0.5]], "relaxed_in": "r²SCAN", "starting_structure": "a calculated one from the Materials Project", "slab": {"atoms": 24, "thickness_A": 15.9, "surface_cell": {"a": 4.87, "b": 4.87, "gamma": 120.0}}}, "ground_state": {"method": "r²SCAN", "program": "dft", "energy_above_hull_meV_per_atom": 60, "magnetic_order": "none"}, "run_times": {"this_property": ["The learned potential PET-OMat, screening and relaxations of candidate slabs, 4 runs (at most 112 atoms): from 46 s (1 face) to 1.7 min (7 faces) on 16 vCPUs, summing to 4.1 min.", "r²SCAN relaxation in a fixed cell, 5 runs (cell with vacuum): from 1.8 min (24 atoms, 64 k-points, 6 steps) to 79 min (60 atoms, 32 k-points, 16 steps) on 16 vCPUs, summing to 2.0 h.", "r²SCAN relaxation in a fixed cell (30 atoms, 48 k-points, cell with vacuum, 6 steps): 26 s on one H100 GPU.", "r²SCAN single point, 8 runs: from 27 s (24 atoms, 144 k-points, cell with vacuum) to 13 min (60 atoms, 72 k-points, cell with vacuum) on 16 vCPUs, summing to 29 min.", "r²SCAN single point, 3 runs (6 atoms): from 48 s (2,736 k-points) to 1.8 min (2,592 k-points) on 4 vCPUs (AMD EPYC), summing to 3.5 min.", "Together these used 41 vCPU-hours and 26 s of an H100.", "These runs were for 6 cuts of its faces together."]}}